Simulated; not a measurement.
{"formula": "Sc4Ag2ZnGa", "space_group": "R-3m", "property": "electric field gradients and quadrupole couplings", "method": {"name": "r²SCAN", "program": "dft", "known_error": "In our tests on 74 crystals, 83 quadrupole couplings of various elements lay typically 10% from the measured ones, and within 25% four times in five, though small ones can be far off."}, "notes": ["The gradients are for atoms at rest. Vzz is the tensor's principal value of largest size. A coupling is the size of eQVzz/h, for the isotope's tabulated quadrupole moment Q (Stone, IAEA, INDC(NDS)-0833, 2021). A site's number counts its element's sites in the structure's order."], "caution": "Some of these results are doubtful; see the notes after them.", "values": {"sites": {"Sc1": {"Vzz_1e21_V_per_m2": -0.11, "asymmetry": 0.0, "isotope": "45Sc", "quadrupole_coupling_size_MHz": 0.607, "highest_NQR_line_MHz": 0.13}, "Sc2": {"Vzz_1e21_V_per_m2": 0.14, "asymmetry": 0.0, "isotope": "45Sc", "quadrupole_coupling_size_MHz": 0.72, "highest_NQR_line_MHz": 0.154}, "Ag": {"Vzz_1e21_V_per_m2": 0.4, "asymmetry": 0.0}, "Zn": {"Vzz_1e21_V_per_m2": -0.21, "asymmetry": 0.0, "isotope": "67Zn", "quadrupole_coupling_size_MHz": 0.627, "highest_NQR_line_MHz": 0.188}, "Ga": {"Vzz_1e21_V_per_m2": 0.06, "asymmetry": 0.0, "Vzz_axis": "along c (towards a neighbouring Sc)", "isotope": "69Ga", "quadrupole_coupling_size_MHz": 0.256, "highest_NQR_line_MHz": 0.128}}}, "structure": {"cell": {"a": 4.781, "c": 23.471}, "sites": [["Sc", "6c", 0, 0, 0.125], ["Sc", "6c", 0, 0, 0.3751], ["Ag", "6c", 0, 0, 0.2523], ["Zn", "3a", 0, 0, 0], ["Ga", "3b", 0, 0, 0.5]], "relaxed_in": "r²SCAN", "starting_structure": "a calculated one from the Alexandria database"}, "ground_state": {"method": "r²SCAN", "program": "dft", "energy_above_hull_meV_per_atom": 18, "magnetic_order": "none"}, "notes_on_the_results": {"notes": ["By Löwdin's projections, Ga's p orbital along the axis of Vzz holds 1.05 electrons, and the two across it 1.05 each on average. These counts move charge from anions to cations, so they compare only between sites with like neighbours, and to about 0.03 electron. In our tests an imbalance of under 0.2 electron followed the gradient poorly.", "At Sc1, Sc2, Ag and Zn, a coarser mesh of k-points may change the gradient by up to a quarter, or by 0.04 × 10²¹ V/m² where it is small."]}, "run_times": {"this_property": ["r²SCAN single point with electric field gradients, 2 runs (8 atoms): 9 s (1,323 k-points) and 15 s (2,916 k-points) on 16 vCPUs (AMD EPYC).", "r²SCAN single point (8 atoms, 784 k-points): 23 s on 4 vCPUs (AMD EPYC).", "Together these used 7.9 vCPU-minutes."]}}